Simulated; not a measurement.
{"formula": "Cs3Tl3PbCl8", "space_group": "R-3m", "property": "band gap", "method": {"name": "HSE06, without phonons or spin–orbit coupling, but for the values that name the coupling", "program": "dft", "known_error": "In our tests on ten halides of Tl or Pb, HSE06 without spin–orbit coupling missed the measured gap by 0.3 eV on average, either way."}, "notes": ["The change that spin–orbit coupling makes to the gap is from HSE06 made self-consistent with it.", "In our tests on five halides of Tl or Pb, HSE06's gap with the coupling was 0.4 to 1.0 eV narrower than the measured one.", "Coordinates of k are in the reciprocal axes of the conventional cell."], "structure": {"cell": {"a": 9.11, "c": 23.945}, "sites": [["Cs", "9d", 0.5, 0, 0.5], ["Tl", "9e", 0.5, 0, 0], ["Pb", "3a", 0, 0, 0], ["Cl", "6c", 0, 0, 0.2574], ["Cl", "18h", 0.1511, 0.8489, 0.0695]], "relaxed_in": "r²SCAN+rVV10", "starting_structure": "a calculated one from the Alexandria database"}, "values": {"band_gap_eV": 4.41, "gap_type": "indirect, but nearly direct", "valence_top_at": "zone-boundary point k = (0.5, 0, 0.5)", "conduction_bottom_at": "zone-boundary point k = (0, 0, 1.5)", "least_direct_gap_eV": 4.43, "least_direct_gap_at": "zone-boundary point k = (0, 0, 1.5)", "band_gap_with_spin_orbit_eV": 4.12, "least_direct_gap_with_spin_orbit_eV": 4.13}, "ground_state": {"method": "r²SCAN+rVV10", "program": "dft", "energy_above_hull_meV_per_atom": 57, "band_gap_eV": 3.79, "band_gap_with_spin_orbit_eV": 3.51, "magnetic_order": "none"}, "run_times": {"this_property": ["HSE06 single point (15 atoms, 2×2×2 k-mesh): 14 s on 16 vCPUs (Intel Xeon).", "HSE06+SOC single point (15 atoms, 2×2×2 k-mesh): 86 s on 16 vCPUs (AMD EPYC).", "Together these used 27 vCPU-minutes."]}}